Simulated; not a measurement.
{"formula": "La2Te2S", "space_group": "Ibam", "property": "relaxed structure and formation energy", "method": {"name": "r²SCAN+rVV10", "program": "dft"}, "notes": ["A learned potential took the relaxation's first steps, and DFT finished it. No distortion of lower symmetry was looked for, except any that an order of spins or orbitals brings, so the crystal may be unstable against one.", "The values with spin–orbit coupling rest on a further run, with no atom moved. All the others leave it out.", "The hull is built from a list of measured and predicted phases of these elements, in the same method. Most of those were relaxed by a learned potential and then loosely by DFT, which in a few left the potential's cell as it was.", "The formation energy is relative to double hcp La, trigonal Te and orthorhombic S₈.", "Without spin–orbit coupling, a narrow gap in r²SCAN+rVV10 of a compound of Sb, Te, Hg or Tl can be too wide as well as too narrow.", "With spin–orbit coupling a gap in r²SCAN+rVV10 is usually too narrow, so it needn't be nearer the real one than the gap without."], "caution": "Some of these results are doubtful; see the notes after them.", "structure": {"cell": {"a": 8.091, "b": 12.441, "c": 6.613}, "sites": [["La", "8j", 0.233, 0.1064, 0], ["Te", "8j", 0.1383, 0.3564, 0], ["S", "4a", 0, 0, 0.25]], "relaxed_in": "r²SCAN+rVV10", "before_relaxation": {"source": "a calculated one from the Alexandria database", "space_group": "Ibam", "cell": {"a": 8.147, "b": 12.47, "c": 6.639}, "sites": [["La", "8j", 0.232, 0.1056, 0], ["Te", "8j", 0.1368, 0.3567, 0], ["S", "4a", 0, 0, 0.25]]}}, "values": {"formation_energy_eV_per_atom": -2.044, "energy_above_hull_meV_per_atom": 70, "cohesive_energy_eV_per_atom": 5.35, "band_gap_eV": 0.51, "gap_is_direct": false, "least_direct_gap_eV": 0.85, "density_g_per_cm3": 5.64, "volume_Å3_per_atom": 33.28, "magnetic_order": "none", "formation_energy_with_spin_orbit_eV_per_atom": -2.04, "band_gap_with_spin_orbit_eV": 0.39, "least_direct_gap_with_spin_orbit_eV": 0.74, "dimensions_of_bonding": 3, "is_polar": false, "nearest_neighbours_Å": {"La–S": 2.84, "La–Te": 3.2}, "neighbours": {"La": "2 S at 2.84 Å (71° apart) and 5 Te at 3.20 to 3.50 Å [distorted LaS₂Te₅ pentagonal bipyramid]", "Te": "5 La at 3.20 to 3.50 Å", "S": "4 La at 2.84 Å"}, "lowest_mixture_of_other_formulas": [{"formula": "La2Te3", "space_group": "Pnma", "share_of_atoms": 0.5, "formation_energy_eV_per_atom": -1.885, "structure_is_by_analogy": true}, {"formula": "La2TeS2", "space_group": "P-3m1", "share_of_atoms": 0.5, "formation_energy_eV_per_atom": -2.344, "structure_is_by_analogy": true}], "energy_above_that_mixture_meV_per_atom": 70}, "notes_on_the_results": {"notes": ["With a gap as narrow as this crystal's, r²SCAN+rVV10 can put the wrong valley lowest, as it does in Ge.", "Through its 5 Te and 2 S, La shares faces with 2 La, edges with 6 La, and corners with 8 La.", "Another structure of this formula, one from Alexandria in space group Cmc2_1, lies 30 meV per atom below the crystal. That structure has a formation energy of −2.074 eV per atom and 33.2 Å³ per atom, and is listed with 10 atoms in its primitive cell. On its own mesh of k-points, that structure's gap is 1.5 eV in r²SCAN+rVV10.", "No moments survive from a start with parallel spins.", "The band gap is indirect, from Γ to the zone-boundary point k = (0, 1, 0). The least direct gap lies at the zone-boundary point k = (0, 1, 0). Here k is in the reciprocal axes of the conventional cell."], "on_the_method": {"known_error": "On compounds with a large volume per atom in our tests, it missed measured formation enthalpies by 0.06 eV per atom and volumes by 1.7% on average. Its competing phases and elements may have used any of our builds. Put on one zero, their energies agreed within 0.13 meV per atom in nine of ten, but about one magnetic run in fifty ended in another state."}}, "run_times": {"relaxation_and_ground_state": ["The learned potential PET-MAD, first guess at the structure, which DFT may not use (10 atoms): 8 s on 4 vCPUs (AMD EPYC).", "r²SCAN+rVV10 single point, 4 runs (10 atoms): from 9 s (32 k-points) to 17 s (135 k-points) on 4 vCPUs (AMD EPYC), summing to 58 s.", "r²SCAN+rVV10 relaxation (10 atoms, 72 k-points, 5 steps): 11 s on 16 vCPUs (AMD EPYC).", "r²SCAN+rVV10 single point with band energies (10 atoms, 72 k-points, bands at 73 k-points): 10 s on 16 vCPUs (AMD EPYC).", "r²SCAN+rVV10 single point with band energies (10 atoms, 72 k-points, bands at 8 k-points): 15 s on 4 vCPUs (AMD EPYC).", "r²SCAN+rVV10+SOC single point with band energies, 2 runs (10 atoms, 32 k-points): 12 s (bands at 11 k-points) and 16 s (with a search for the band edges over many further k-points) on 16 vCPUs (AMD EPYC).", "Together these used 18 vCPU-minutes."]}}